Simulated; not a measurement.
{"formula": "Ti6Co5Ir", "space_group": "Immm", "property": "relaxed structure and formation energy", "method": {"name": "r²SCAN", "program": "dft", "known_error": "On magnetic metals in our tests, it missed measured formation enthalpies by 0.08 eV per atom and volumes by 2% on average. Its competing phases and elements may have used any of our builds. Put on one zero, their energies agreed within 0.13 meV per atom in nine of ten, but about one magnetic run in fifty ended in another state."}, "notes": ["A learned potential took the relaxation's first steps, and DFT finished it. No distortion of lower symmetry was looked for, except any that an order of spins or orbitals brings, so the crystal may be unstable against one.", "The values with spin–orbit coupling rest on a further run, with no atom moved and the spins started along c. All the others leave it out.", "The hull is built from a list of measured and predicted phases of these elements, in the same method. Most of those were relaxed by a learned potential and then loosely by DFT, which in a few left the potential's cell as it was.", "In our tests the cohesive energies of 22 transition metals missed by 0.4 eV per atom on average, and a compound carries its elements' errors in proportion.", "The states at the Fermi level are averaged over about 0.1 eV.", "A label such as Ti1 counts that element's sites, in the structure's order.", "The formation energy is relative to ω-Ti (lower in r²SCAN than its usual form), ferromagnetic fcc Co (lower in r²SCAN than its usual form) and fcc Ir.", "Our list of phases has no other structure of this formula, so none was compared.", "r²SCAN puts the magnetic metals Cr, Fe and Co too low in energy beside many of their compounds, so one that has been made can seem unstable, most of all where that element is among its competing phases. In our tests, the formation energies of CoSb, Co₂P, Zr₂Co, HfCo₂, FeGe, FeSi and Cr₃Si lay about 0.1 to 0.2 eV per atom above measured ones, but those of Pt's alloys with Cr or Fe (CrPt₃, FePt, FePt₃ and Fe₃Pt) lay about as far below.", "r²SCAN can give a metal moments that are too large, or that the real one lacks, and can choose the wrong order."], "structure": {"cell": {"a": 4.259, "b": 6.017, "c": 12.788}, "sites": [["Ti", "4g", 0, 0.2435, 0], ["Ti", "8l", 0, 0.2531, 0.3306], ["Co", "2b", 0, 0.5, 0.5], ["Co", "4i", 0, 0, 0.1659], ["Co", "4j", 0.5, 0, 0.3347], ["Ir", "2c", 0.5, 0.5, 0]], "relaxed_in": "r²SCAN", "before_relaxation": {"source": "a calculated one from the Alexandria database", "space_group": "Immm", "cell": {"a": 4.25, "b": 6.038, "c": 12.737}, "sites": [["Ti", "4g", 0, 0.2425, 0], ["Ti", "8l", 0, 0.2535, 0.3302], ["Co", "2b", 0, 0.5, 0.5], ["Co", "4i", 0, 0, 0.1665], ["Co", "4j", 0.5, 0, 0.3345], ["Ir", "2c", 0.5, 0.5, 0]]}}, "values": {"formation_energy_eV_per_atom": -0.521, "energy_above_hull_meV_per_atom": 0, "cohesive_energy_eV_per_atom": 5.43, "band_gap_eV": 0.0, "states_at_fermi_level_per_eV_per_atom": 0.61, "unenhanced_sommerfeld_coefficient_mJ_per_K2_per_mol_of_atoms": 1.44, "density_g_per_cm3": 7.84, "volume_Å3_per_atom": 13.65, "magnetic_order": "ferromagnetic", "kind_of_order_is_decided_in_this_method": true, "net_moment_μB_per_formula_unit": 5.38, "formation_energy_with_spin_orbit_eV_per_atom": -0.521, "band_gap_with_spin_orbit_eV": 0.0, "states_at_fermi_level_with_spin_orbit_per_eV_per_atom": 0.61, "dimensions_of_bonding": 3, "is_polar": false, "nearest_neighbours_Å": {"Ti–Co": 2.58, "Ti–Ir": 2.63}, "neighbours": {"Ti1": "6 Co (4 at 2.58 and 2 at 2.62 Å), 2 Ir at 2.63 Å and 6 Ti (1 at 2.93, 4 at 3.04 and 1 at 3.09 Å)", "Ti2": "7 Co at 2.58 to 2.63 Å, 1 Ir at 2.65 Å and 6 Ti at 2.96 to 3.05 Å", "Co1": "8 Ti (4 at 2.58 and 4 at 2.63 Å), 4 Co at 3.01 Å and 2 Ir at 3.01 Å", "Co2": "8 Ti (2 at 2.58 and 6 at 2.60 Å) and 6 Co (4 at 3.01 and 2 at 3.03 Å)", "Co3": "8 Ti (2 at 2.58 and 6 at 2.62 Å), 2 Ir at 3.00 Å and 4 Co (2 at 3.01 and 2 at 3.03 Å)", "Ir": "8 Ti (4 at 2.63 and 4 at 2.65 Å) and 6 Co (4 at 3.00 and 2 at 3.01 Å)"}, "lowest_mixture_of_other_formulas": [{"formula": "TiCo", "space_group": "Pm-3m", "share_of_atoms": 0.667, "formation_energy_eV_per_atom": -0.408, "structure_is_from": "the Materials Project"}, {"formula": "Ti2CoIr", "space_group": "Fm-3m", "share_of_atoms": 0.333, "formation_energy_eV_per_atom": -0.734, "structure_is_from": "the Materials Project"}], "energy_above_that_mixture_meV_per_atom": -4}, "run_times": {"relaxation_and_ground_state": ["The learned potential PET-OMat, first guess at the structure, which DFT may not use (12 atoms): 10 s on 4 vCPUs (AMD EPYC).", "r²SCAN single point, 8 runs (12 atoms): from 12 s (72 k-points, spin-polarised) to 44 s (243 k-points, spin-polarised, light settings) on 4 vCPUs (AMD EPYC), summing to 3.4 min.", "r²SCAN single point, 25 runs (spin-polarised): from 11 s (12 atoms, 320 k-points, light settings) to 89 s (48 atoms, 144 k-points) on 16 vCPUs (AMD EPYC), summing to 17 min.", "r²SCAN relaxation, 5 runs (spin-polarised): from 18 s (12 atoms, 240 k-points, 5 steps) to 1.9 min (24 atoms, 5×5×5 k-mesh, 6 steps) on 16 vCPUs (AMD EPYC), summing to 5.0 min.", "r²SCAN single point with band energies (12 atoms, 540 k-points, bands at 210 k-points, spin-polarised): 33 s on 16 vCPUs (AMD EPYC).", "r²SCAN single point with density of states (12 atoms, 135 k-points, 1,080-point k-mesh for the density of states, spin-polarised): 19 s on 16 vCPUs (AMD EPYC).", "r²SCAN+SOC single point with density of states (12 atoms, 135 k-points, 1,080-point k-mesh for the density of states): 57 s on 16 vCPUs (AMD EPYC).", "Together these used 6.5 vCPU-hours."]}}